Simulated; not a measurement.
{"formula": "AuTe2F", "space_group": "Cm", "property": "electric field gradients and quadrupole couplings", "method": {"name": "r²SCAN+rVV10", "program": "dft", "known_error": "These runs use's own PAW data, which differ from the ground state's."}, "notes": ["The gradients are for atoms at rest. Vzz is the tensor's principal value of largest size. A coupling is the size of eQVzz/h, for the isotope's tabulated quadrupole moment Q (Stone, IAEA, INDC(NDS)-0833, 2021). A site's number counts its element's sites in the structure's order.", "Spin–orbit coupling is left out, which can move the gradients at and beside Au and Te. In our tests it moved some heavy elements' by next to nothing, and Bi's in Bi₂Se₃ by over half."], "caution": "Some of these results are doubtful; see the notes after them.", "structure": {"cell": {"a": 10.976, "b": 3.994, "c": 4.589, "beta": 103.56}, "sites": [["Au", "2a", 0, 0, 0], ["Te", "2a", 0.3876, 0, 0.6532], ["Te", "2a", 0.6019, 0, 0.3617], ["F", "2a", 0.2529, 0, 0.9083]], "relaxed_in": "r²SCAN+rVV10", "starting_structure": "a calculated one from the Open Quantum Materials Database"}, "values": {"sites": {"Au": {"Vzz_1e21_V_per_m2": 31.1, "asymmetry": 0.24, "Vzz_axis": "at 88° to its shortest bond (to Te)", "isotope": "197Au", "quadrupole_coupling_size_MHz": 411, "highest_NQR_line_MHz": 207}, "Te1": {"Vzz_1e21_V_per_m2": 66.5, "asymmetry": 0.04}, "Te2": {"Vzz_1e21_V_per_m2": -16.5, "asymmetry": 0.07}, "F": {"Vzz_1e21_V_per_m2": 12.5, "asymmetry": 0.08}}}, "ground_state": {"method": "r²SCAN+rVV10", "program": "dft", "energy_above_hull_meV_per_atom": 85, "magnetic_order": "none"}, "notes_on_the_results": {"notes": ["By Löwdin's projections in the DFT code, Au's d orbitals hold 9.57 electrons, and dxy + dx²−y² − (dxz + dyz)/2 − dz² is −0.29, with z along the axis of Vzz. These counts move charge from anions to cations, so they compare only between sites with like neighbours, and to about 0.03 electron. A positive imbalance makes Vzz more positive, but uneven p orbitals, which aren't counted, often outweigh it.", "The gradient at Au is less sure than the known error says. Those of linear gold(I) were 11 to 38% too small, and those of square-planar gold(III) up to 1.9 mm/s off, most of all where the measured one is near zero.", "At Te1, Te2 and F, a coarser mesh of k-points may change the gradient by up to a quarter, or by 0.04 × 10²¹ V/m² where it is small.", "The remaining notes are on the crystal's structure and ground state.", "The ground state's bands, in r²SCAN+rVV10, touch or overlap only slightly, and that functional can close a real gap."]}, "run_times": {"this_property": ["r²SCAN+rVV10 single point with electric field gradients (4 atoms, 12,168 k-points): 4.3 min on 16 vCPUs (Intel Xeon).", "r²SCAN+rVV10 single point with electric field gradients on a coarser k-mesh as a check (4 atoms, 4,410 k-points): 5.4 min on 4 vCPUs (Intel Xeon).", "r²SCAN+rVV10 single point (4 atoms, 2,592 k-points): 27 s on 16 vCPUs (AMD EPYC).", "Together these used 98 vCPU-minutes."]}}